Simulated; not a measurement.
{"formula": "K3Nb3Si2O13", "space_group": "P-62c", "property": "relaxed structure and formation energy", "method": {"name": "r²SCAN", "program": "dft", "known_error": "On oxides and halides in our tests, it missed measured formation enthalpies by 0.07 eV per atom and volumes by 1% on average. Its competing phases and elements may have used any of our builds. Put on one zero, their energies agreed within 0.13 meV per atom in nine of ten, but about one magnetic run in fifty ended in another state."}, "notes": ["A learned potential took the relaxation's first steps, and DFT finished it. No distortion of lower symmetry was looked for, except any that an order of spins or orbitals brings, so the crystal may be unstable against one.", "The hull is built from a list of measured and predicted phases of these elements, in the same method. Most of those were relaxed by a learned potential and then loosely by DFT, which in a few left the potential's cell as it was.", "In our tests the cohesive energies of 22 transition metals missed by 0.4 eV per atom on average, and a compound carries its elements' errors in proportion.", "A label such as O1 counts that element's sites, in the structure's order.", "The formation energy is relative to bcc K, bcc Nb, diamond Si and O₂ molecules.", "A real form can lie above another if it is made at high pressure or temperature. DFT can also misrank two forms, as r²SCAN puts rutile above anatase, and hcp Co above bcc.", "The gap in r²SCAN is typically 20 to 30% too narrow, by our tests."], "values": {"formation_energy_eV_per_atom": -2.865, "energy_above_hull_meV_per_atom": 7, "cohesive_energy_eV_per_atom": 6.11, "band_gap_eV": 2.76, "gap_is_direct": true, "least_direct_gap_eV": 2.76, "density_g_per_cm3": 3.89, "volume_Å3_per_atom": 13.41, "magnetic_order": "none", "dimensions_of_bonding": 3, "is_polar": false, "nearest_neighbours_Å": {"Si–O": 1.61, "Nb–O": 1.95, "K–O": 2.84}, "neighbours": {"K": "12 O at 2.84 to 3.27 Å [2 more O at 3.45 Å]", "Nb": "6 O (2 at 1.95, 2 at 1.97 and 2 at 2.04 Å) [NbO₆ octahedron, angles 85 to 95°]", "Si": "4 O (3 at 1.61 and 1 at 1.62 Å) [SiO₄ tetrahedron]", "O1": "2 Si at 1.62 Å (180° apart) and 3 K at 3.00 Å", "O2": "2 Nb at 1.95 Å (149° apart) and 2 K at 2.84 Å", "O3": "2 Nb at 1.97 Å (169° apart) and 3 K (2 at 3.18 and 1 at 3.23 Å)", "O4": "1 Si at 1.61 Å, 1 Nb at 2.04 Å (Si–O–Nb 156°) and 3 K (1 at 2.84, 1 at 2.89 and 1 at 3.27 Å)"}, "shortest_distances_of_other_pairs_Å": {"Si–Si": 3.25, "K–Si": 3.41, "Nb–Si": 3.57, "K–Nb": 3.62, "Nb–Nb": 3.76, "K–K": 3.94}, "lowest_mixture_of_other_formulas": [{"formula": "KNbSi2O7", "space_group": "P4bm", "share_of_atoms": 0.524, "formation_energy_eV_per_atom": -2.938, "structure_is_from": "the Materials Project"}, {"formula": "KNbO3", "space_group": "R3m", "share_of_atoms": 0.476, "formation_energy_eV_per_atom": -2.777, "structure_is_from": "the Materials Project"}], "energy_above_that_mixture_meV_per_atom": -3}, "measured": ["Measured at 293 K: a = 9.012 Å and c = 8.027 Å (Jaulmes et al., Acta Crystallographica C, 1995; COD 2003439). The relaxed volume is 0.2% smaller. In the measured cell, the relaxed fractional coordinates put every atom within 0.08 Å of its measured place.", "Measured: volume 13.44 Å³/atom (293 K, diffraction)."], "structure": {"cell": {"a": 9.117, "c": 7.828}, "sites": [["K", "6h", 0.4143, 0.0284, 0.25], ["Nb", "6g", 0.7622, 0, 0], ["Si", "4f", "1/3", "2/3", 0.0427], ["O", "2c", "1/3", "2/3", 0.25], ["O", "6g", 0.1758, 0, 0], ["O", "6h", 0.0148, 0.7544, 0.25], ["O", "12i", 0.1809, 0.6937, 0.5221]], "relaxed_in": "r²SCAN", "before_relaxation": {"source": "a measured one from the Crystallography Open Database", "space_group": "P-62c", "cell": {"a": 9.012, "c": 8.027}, "sites": [["K", "6h", 0.4169, 0.0323, 0.25], ["Nb", "6g", 0.7626, 0, 0], ["Si", "4f", "1/3", "2/3", 0.0473], ["O", "2c", "1/3", "2/3", 0.25], ["O", "6g", 0.178, 0, 0], ["O", "6h", 0.009, 0.758, 0.25], ["O", "12i", 0.176, 0.69, 0.517]]}}, "notes_on_the_results": {"notes": ["Through its 6 O, Nb shares corners with 4 Nb (Nb–O–Nb 149 to 169°) and 2 Si. Through its 4 O, Si shares corners with 3 Nb and 1 Si (Si–O–Si 180°). That count leaves out K.", "The crystal lies 7 meV per atom above another structure of this formula, one built by analogy with a form of K₃U₃Si₂O₁₃, in space group P31c. That structure has a formation energy of −2.872 eV per atom and 13.6 Å³ per atom, and is listed with 42 atoms in its primitive cell. On its own mesh of k-points, that structure's gap is 3.5 eV in r²SCAN.", "The relaxed crystal is itself among the listed phases, one from the Materials Project, and the Materials Project or the COD lists a sample in its space group.", "No moments survive from a start with parallel spins.", "The band gap is direct, at Γ."]}, "run_times": {"relaxation_and_ground_state": ["The learned potential PET-MAD, first guess at the structure, which DFT may not use (42 atoms): 15 s on 4 vCPUs (AMD EPYC).", "r²SCAN single point, 2 runs (42 atoms): 16 s (3×3×3 k-mesh, spin-polarised) and 17 s (80 k-points) on 16 vCPUs (AMD EPYC).", "r²SCAN relaxation (42 atoms, 3×3×3 k-mesh, 5 steps): 19 s on 16 vCPUs (AMD EPYC).", "r²SCAN single point with band energies (42 atoms, 3×3×3 k-mesh, bands at 40 k-points): 26 s on 16 vCPUs (AMD EPYC).", "r²SCAN single point with band energies (42 atoms, 3×3×3 k-mesh, bands at 3 k-points): 30 s on 4 vCPUs (AMD EPYC).", "Together these used 24 vCPU-minutes."]}}